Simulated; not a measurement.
{"formula": "Ca3Pt2Zn9", "space_group": "Immm", "property": "plasma frequency and Fermi velocity", "method": {"name": "r²SCAN", "program": "The DFT code and BoltzTraP2 26.3.1", "known_error": "In our tests on 28 metals, its plasma frequencies missed the measured ones by 13% in the median and were mostly too high, most of all in the magnets Fe and FeSn, at 1.7 and 2.6 times the measured."}, "notes": ["BoltzTraP2 interpolated the bands from 2493 irreducible k-points. The sums over the Fermi surface are at 300 K, without spin–orbit coupling. The plasma frequency is Drude's, unscreened. All electrons are taken to have one mean free path λ, which isn't calculated. Correlations that make electrons heavier are left out."], "structure": {"cell": {"a": 4.279, "b": 9.026, "c": 12.964}, "sites": [["Ca", "2a", 0, 0, 0], ["Ca", "4i", 0, 0, 0.3108], ["Pt", "4h", 0, 0.2076, 0.5], ["Zn", "2d", 0.5, 0, 0.5], ["Zn", "8l", 0, 0.28, 0.1229], ["Zn", "8l", 0, 0.3548, 0.3266]], "relaxed_in": "r²SCAN", "starting_structure": "a calculated one from the Alexandria database"}, "values": {"plasma_frequency_eV": 4.53, "rms_fermi_velocity_1e5_m_per_s": 5.9, "resistivity_times_mean_free_path_1e-16_ohm_m2": 15.3, "lowest_plasma_frequency_eV": 3.87, "highest_plasma_frequency_eV": 5.19, "resistivity_times_mean_free_path_along_best_axis_1e-16_ohm_m2": 12.0, "resistivity_times_mean_free_path_along_worst_axis_1e-16_ohm_m2": 20.5}, "ground_state": {"method": "r²SCAN", "program": "dft", "energy_above_hull_meV_per_atom": 39, "magnetic_order": "none"}, "notes_on_the_results": {"notes": ["The plasma frequency is 5.19 eV along a, 4.41 along c and 3.87 along b, with a root mean square of 4.53. On their own k-mesh, these sums have 0.40 states per eV and atom at the Fermi level.", "The resistivity times λ is 12.0 × 10⁻¹⁶ Ω m² along a, 15.6 along c and 20.5 along b, with a harmonic mean of 15.3."]}, "run_times": {"this_property": ["r²SCAN single point with band energies, 10 runs (14 atoms, 189 k-points): from 14 s (bands at 60 k-points) to 64 s (bands at 1,247 k-points) on 16 vCPUs (AMD EPYC), summing to 5.8 min.", "BoltzTraP2, band interpolation and Boltzmann transport, 5 runs (14 atoms, 9 bands): from 4 s (60 irreducible k-points) to 36 s (2,493 irreducible k-points) on 4 vCPUs (AMD EPYC), summing to 59 s.", "Together these used 97 vCPU-minutes."]}}